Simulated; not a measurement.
{"series": "The resistance of grain boundaries in IrAl (CsCl type): symmetric tilt about [11-2]", "what_changes": "the tilt angle, which is 0° on (1-10). A member keeps its usual name, which may be another description of the same boundary.", "about": "These values are gathered from the members' own records, and the series may have further members that aren't given here. A pair of members is compared in the methods that have both. The methods disagree on it if two put it in opposite orders, each by more than any stated margin, and it's otherwise too close to tell if one is within that margin. Signs are counted likewise. A percentage is null where the mean size is within the margin. Agreement between methods doesn't show that they're right.", "quantities": [{"quantity": "the specific resistance at 300 K, in fΩ m²", "methods_and_checks": ["Landauer transmission from plane-wave DFT, in r²SCAN, PBEsol, LAK (the meta-GGA of Lebeda, Aschebrock and Kümmel) and PBEsol+SOC (with spin–orbit coupling), across one flat, ordered boundary that r²SCAN relaxed from potentials' proposals. The resistance leaves out the perfect crystals' ballistic one. We found no usable measurement of the resistance of a boundary or fault in such a compound. On elemental metals' clean boundaries this method missed its lab check, as in earlier studies, since real polycrystals resisted up to several times as much."], "members": [{"member": "Σ75 (7-51)[11-2] symmetric tilt boundary, at 23.1°", "note": "In r²SCAN, PBEsol, LAK and PBEsol+SOC: a crystal's potential in the slab strays from its bulk's by over 0.15 eV somewhere, so the slab may be too short. In the transmission's longer slab r²SCAN leaves a force of 0.25 eV/Å on a relaxed atom.", "r²SCAN": 7.16, "PBEsol": 6.46, "LAK": 8.78, "PBEsol+SOC": 7.6}, {"member": "Σ53 (6-41)[11-2] symmetric tilt boundary, at 27.5°", "note": "In r²SCAN, PBEsol, LAK and PBEsol+SOC: a crystal's potential in the slab strays from its bulk's by over 0.15 eV somewhere, so the slab may be too short. In the transmission's longer slab r²SCAN leaves a force of 0.23 eV/Å on a relaxed atom.", "r²SCAN": 8.24, "PBEsol": 7.25, "LAK": 9.92, "PBEsol+SOC": 8.03}, {"member": "Σ31 (7-32)[11-2] symmetric tilt boundary, at 52.2°", "note": "In the transmission's longer slab r²SCAN leaves a force of 0.22 eV/Å on a relaxed atom.", "r²SCAN": 7.95, "PBEsol": 6.98, "LAK": 9.63, "PBEsol+SOC": 7.94}, {"member": "Σ11 (113)[1-10] symmetric tilt boundary, at 63.0°", "note": "In the transmission's longer slab r²SCAN leaves a force of 0.22 eV/Å on a relaxed atom.", "r²SCAN": 9.09, "PBEsol": 7.77, "LAK": 11.3, "PBEsol+SOC": 7.36}, {"member": "Σ77 (8-23)[11-2] symmetric tilt boundary, at 72.6°", "note": "In r²SCAN, PBEsol, LAK and PBEsol+SOC: a crystal's potential in the slab strays from its bulk's by over 0.15 eV somewhere, so the slab may be too short. In the transmission's longer slab r²SCAN leaves a force of 0.20 eV/Å on a relaxed atom.", "r²SCAN": 6.18, "PBEsol": 5.5, "LAK": 7.63, "PBEsol+SOC": 6.43}, {"member": "Σ15 (5-12)[11-2] symmetric tilt boundary, at 78.5°", "note": "In the transmission's longer slab r²SCAN leaves a force of 0.23 eV/Å on a relaxed atom.", "r²SCAN": 6.17, "PBEsol": 5.66, "LAK": 7.6, "PBEsol+SOC": 6.8}, {"member": "Σ59 (7-13)[11-2] symmetric tilt boundary, at 85.1°", "note": "In r²SCAN, PBEsol, LAK and PBEsol+SOC: a crystal's potential in the slab strays from its bulk's by over 0.15 eV somewhere, so the slab may be too short. In the transmission's longer slab r²SCAN leaves a force of 0.26 eV/Å on a relaxed atom.", "r²SCAN": 7.59, "PBEsol": 6.8, "LAK": 9.29, "PBEsol+SOC": 7.82}, {"member": "Σ5 (210)[001] symmetric tilt boundary, at 101.5°", "note": "In the transmission's longer slab r²SCAN leaves a force of 0.27 eV/Å on a relaxed atom.", "r²SCAN": 10.2, "PBEsol": 8.42, "LAK": 13.9, "PBEsol+SOC": 9.19}, {"member": "Σ33 (714)[11-2] symmetric tilt boundary, at 117.0°", "note": "In r²SCAN, PBEsol, LAK and PBEsol+SOC: a crystal's potential in the slab strays from its bulk's by over 0.15 eV somewhere, so the slab may be too short. In the transmission's longer slab r²SCAN leaves a force of 0.24 eV/Å on a relaxed atom.", "r²SCAN": 7.55, "PBEsol": 6.78, "LAK": 9.04, "PBEsol+SOC": 7.96}, {"member": "Σ35 (513)[11-2] symmetric tilt boundary, at 122.9°", "note": "In r²SCAN, PBEsol, LAK and PBEsol+SOC: a crystal's potential in the slab strays from its bulk's by over 0.15 eV somewhere, so the slab may be too short. In the transmission's longer slab r²SCAN leaves a force of 0.25 eV/Å on a relaxed atom.", "r²SCAN": 8.18, "PBEsol": 7.39, "LAK": 9.26, "PBEsol+SOC": 8.08}, {"member": "Σ7 (321)[-111] symmetric tilt boundary, at 135.6°", "note": "In PBEsol+SOC: the program didn't reach its target for the k-points. In the transmission's longer slab r²SCAN leaves a force of 0.15 eV/Å on a relaxed atom.", "r²SCAN": 6.29, "PBEsol": 5.7, "LAK": 7.44, "PBEsol+SOC": 7.39}, {"member": "Σ83 (735)[11-2] symmetric tilt boundary, at 143.8°", "note": "In r²SCAN, PBEsol, LAK and PBEsol+SOC: a crystal's potential in the slab strays from its bulk's by over 0.15 eV somewhere, so the slab may be too short. In the transmission's longer slab r²SCAN leaves a force of 0.18 eV/Å on a relaxed atom.", "r²SCAN": 9.19, "PBEsol": 8.05, "LAK": 11.3, "PBEsol+SOC": 8.87}, {"member": "Σ29 (423)[11-2] symmetric tilt boundary, at 149.6°", "note": "In r²SCAN, PBEsol and LAK: a crystal's potential in the slab strays from its bulk's by over 0.15 eV somewhere, so the slab may be too short. In the transmission's longer slab r²SCAN leaves a force of 0.19 eV/Å on a relaxed atom.", "r²SCAN": 9.15, "PBEsol": 8.08, "LAK": 11.1, "PBEsol+SOC": 10.1}, {"member": "Σ25 (534)[11-2] symmetric tilt boundary, at 156.9°", "note": "In r²SCAN, PBEsol, LAK and PBEsol+SOC: a crystal's potential in the slab strays from its bulk's by over 0.15 eV somewhere, so the slab may be too short. In the transmission's longer slab r²SCAN leaves a force of 0.16 eV/Å on a relaxed atom.", "r²SCAN": 8.91, "PBEsol": 7.44, "LAK": 11.8, "PBEsol+SOC": 8.82}, {"member": "Σ77 (645)[11-2] symmetric tilt boundary, at 161.4°", "note": "In r²SCAN, PBEsol, LAK and PBEsol+SOC: a crystal's potential in the slab strays from its bulk's by over 0.15 eV somewhere, so the slab may be too short. In the transmission's longer slab r²SCAN leaves a force of 0.18 eV/Å on a relaxed atom.", "r²SCAN": 6.4, "PBEsol": 5.72, "LAK": 8.23, "PBEsol+SOC": 6.9}, {"member": "Σ3 (111)[1-10] symmetric tilt boundary, at 180°", "note": "In r²SCAN, PBEsol, LAK and PBEsol+SOC: a crystal's potential in the slab strays from its bulk's by over 0.15 eV somewhere, so the slab may be too short. In the transmission's longer slab r²SCAN leaves a force of 0.12 eV/Å on a relaxed atom.", "r²SCAN": 9.51, "PBEsol": 8.81, "LAK": 11.1, "PBEsol+SOC": 10.4}], "agreement": {"margin": 0.02, "all methods": {"on_each_member's_sign": {"agree": 16, "disagree": 0}, "on_each_pair's_order": {"agree": 92, "disagree": 25, "too_close_to_tell": 3}}, "PBEsol against r²SCAN": {"on_each_member's_sign": {"agree": 16, "disagree": 0}, "on_each_pair's_order": {"agree": 114, "disagree": 3, "too_close_to_tell": 3}, "mean_difference": -0.934, "mean_absolute_difference_as_percent_of_the_mean_size": 11.7, "mean_absolute_difference_in_changes_between_members_as_percent_of_their_mean_size": 25.3}, "LAK against r²SCAN": {"on_each_member's_sign": {"agree": 16, "disagree": 0}, "on_each_pair's_order": {"agree": 106, "disagree": 11, "too_close_to_tell": 3}, "mean_difference": 1.85, "mean_absolute_difference_as_percent_of_the_mean_size": 23.1, "mean_absolute_difference_in_changes_between_members_as_percent_of_their_mean_size": 44.3}, "PBEsol+SOC against r²SCAN": {"on_each_member's_sign": {"agree": 16, "disagree": 0}, "on_each_pair's_order": {"agree": 104, "disagree": 14, "too_close_to_tell": 2}, "mean_difference": 0.121, "mean_absolute_difference_as_percent_of_the_mean_size": 6.9, "mean_absolute_difference_in_changes_between_members_as_percent_of_their_mean_size": 53.0}}}]}